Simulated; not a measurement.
{"formula": "Ag2O", "space_group": "Cmcm", "property": "refractive index and optical absorption", "method": {"name": "r²SCAN by independent particles, moved to HSE06's gap, without excitons, local fields, phonons or spin–orbit coupling", "program": "dft", "known_error": "In our tests on 54 crystals with direct gaps over 1.2 eV, it missed the refractive index measured below the gap by 3% on average, while Abbe numbers were about a quarter too high, and absorption near the edge was often only half the measured."}, "notes": ["The onsets share the error of HSE06's gap. In our tests on 80 compounds of Cu or Ag, HSE06 missed the measured gap by 0.35 eV on average, and was usually too narrow.", "Coordinates of k are in the reciprocal axes of the conventional cell.", "The remaining notes are on the crystal's structure and ground state.", "r²SCAN puts Cu's and Ag's filled d levels too high, so such a compound's gap is typically 0.8 to 1.5 eV too narrow, and can close."], "caution": "Some of these results are doubtful; see the notes after them.", "values": {"refractive_index_at_long_wavelengths": 2.78, "electronic_permittivity": 7.7, "refractive_index_at_589_nm": 3.38, "refractive_index_at_589_nm_by_polarisation": {"along a": 3.54, "along b": 3.36, "along c": 3.23}, "birefringence_at_long_wavelengths": 0.134, "birefringence_at_589_nm": 0.31, "abbe_number": null, "onset_of_direct_absorption_at_1_per_μm_eV": 2.01, "onset_above_band_gap_eV": 1.15, "onset_of_direct_absorption_at_10_per_μm_eV": 2.37, "direct_absorption_at_589_nm_per_μm": 2.9, "efficiency_of_an_ideal_solar_cell_0.5_μm_thick_by_direct_absorption_percent": 7.1}, "measured": ["Measured on Ag2O (Pn-3m): refractive index 2.7."], "structure": {"cell": {"a": 4.432, "b": 5.726, "c": 7.445}, "sites": [["Ag", "4a", 0, 0, 0], ["Ag", "4c", 0, 0.3985, 0.25], ["O", "4c", 0, 0.8259, 0.25]], "relaxed_in": "r²SCAN", "starting_structure": "a calculated one from the Open Quantum Materials Database"}, "ground_state": {"method": "r²SCAN", "program": "dft", "energy_above_hull_meV_per_atom": 29, "magnetic_order": "none"}, "notes_on_the_results": {"notes": ["Every transition is moved up by 0.75 eV, which makes the least direct gap 1.99 eV, as in HSE06. The band gap in HSE06 is 0.86 eV, and without phonons nothing is absorbed between the two.", "The transition across r²SCAN's least direct gap, at a point near k = (0.06, 0.09, 0), is weak: its Kane energy 2|p|²/m is 0.05 eV, as a mean over polarisations (0.02 along a, 0.14 along b and 0.00 along c). The first transition at that point whose mean Kane energy is 1 eV or more lies 1.25 eV higher.", "Some polarisation reaches 1 per μm at 1.99 eV, and at 2.28 eV all of them do, a spread of 0.28 eV. By axis, it is first reached at 2.03 eV along a, 1.99 eV along b and 2.28 eV along c.", "Up to 9 eV, the mean ε₂, smoothed by 0.1 eV, has peaks of 9.9 at 3.2 eV and 8.1 at 5.1 eV.", "Light of 589 nm lies above the direct gap, so the index there is the real part of a complex one, which we haven't tested and which can change fast with the wavelength. The mean index rises by 0.3458 from 656 to 486 nm, for an Abbe number of 6.9, which doesn't count, since the crystal absorbs at or near those wavelengths.", "Sunlight (AM1.5G) offers 52.1 mA/cm² above the band gap of 0.86 eV, of which a film 500 nm thick on a mirror, with no reflection at its front, absorbs 14.2 by direct transitions. With only the radiative loss of a perfect absorber with that gap, a film's efficiency would be 7.1%. With so indirect a gap a real film also absorbs with a phonon's help, as silicon does, and could be far more efficient.", "The remaining notes are on the crystal's structure and ground state.", "The crystal lies 29 meV per atom above another structure of this formula, a measured one (COD 1010486) in space group Pn-3m."]}, "run_times": {"this_property": ["HSE06 single point with band energies (6 atoms, 144 k-points, bands at 3 k-points): 15 s on 16 vCPUs (Intel Xeon).", "HSE06 single point (6 atoms, 144 k-points): 16 s on 16 vCPUs (Intel Xeon).", "r²SCAN single point with independent-particle optics (6 atoms, 336 k-points, 168-point k-mesh for the optics, 65 bands, k·p interpolation between the k-points): 44 s on 4 vCPUs (Intel Xeon).", "r²SCAN single point with independent-particle optics (6 atoms, 336 k-points, 1 k-point for the optics, 9 empty bands): 18 s on 4 vCPUs (Intel Xeon).", "Together these used 12 vCPU-minutes."]}}